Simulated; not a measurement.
{"formula": "Sr2Ga2Si", "space_group": "C2/m", "property": "relaxed structure and formation energy", "method": {"name": "r²SCAN", "program": "dft", "known_error": "On alloys and other crystals with few anions or none in our tests, it missed measured formation enthalpies by 0.05 eV per atom and volumes by 1.5% on average. Its competing phases and elements may have used any of our builds. Put on one zero, their energies agreed within 0.13 meV per atom in nine of ten, but about one magnetic run in fifty ended in another state."}, "notes": ["A learned potential took the relaxation's first steps, and DFT finished it. No distortion of lower symmetry was looked for, except any that an order of spins or orbitals brings, so the crystal may be unstable against one.", "The hull is built from a list of measured and predicted phases of these elements, in the same method. Most of those were relaxed by a learned potential and then loosely by DFT, which in a few left the potential's cell as it was.", "The states at the Fermi level are averaged over about 0.1 eV.", "A label such as Sr1 counts that element's sites, in the structure's order.", "The formation energy is relative to fcc Sr (ferromagnetic in r²SCAN, unlike the real metal; the moments lower that metal by about 8 meV per Sr atom), α-Ga and diamond Si.", "Our list of phases has no other structure of this formula, so none was compared."], "structure": {"cell": {"a": 12.054, "b": 4.187, "c": 11.382, "beta": 112.38}, "sites": [["Sr", "4i", 0.1032, 0, 0.3985], ["Sr", "4i", 0.2895, 0, 0.8578], ["Ga", "4i", 0.029, 0, 0.9093], ["Ga", "4i", 0.38, 0, 0.3773], ["Si", "4i", 0.4336, 0, 0.1842]], "relaxed_in": "r²SCAN", "before_relaxation": {"source": "a calculated one from the Alexandria database", "space_group": "C2/m", "cell": {"a": 12.109, "b": 4.181, "c": 11.513, "beta": 111.9}, "sites": [["Sr", "4i", 0.1006, 0, 0.3975], ["Sr", "4i", 0.2923, 0, 0.8614], ["Ga", "4i", 0.0273, 0, 0.9071], ["Ga", "4i", 0.3731, 0, 0.3737], ["Si", "4i", 0.4302, 0, 0.1835]]}}, "values": {"formation_energy_eV_per_atom": -0.532, "energy_above_hull_meV_per_atom": 58, "cohesive_energy_eV_per_atom": 3.32, "band_gap_eV": 0.0, "states_at_fermi_level_per_eV_per_atom": 0.3, "unenhanced_sommerfeld_coefficient_mJ_per_K2_per_mol_of_atoms": 0.71, "density_g_per_cm3": 4.29, "volume_Å3_per_atom": 26.56, "magnetic_order": "none", "dimensions_of_bonding": 3, "is_polar": false, "nearest_neighbours_Å": {"Ga–Ga": 2.42, "Ga–Si": 2.47, "Sr–Ga": 3.25, "Sr–Si": 3.27}, "neighbours": {"Sr1": "6 Ga (3 at 3.25, 2 at 3.34 and 1 at 3.44 Å), 2 Si at 3.27 Å and 7 Sr at 3.99 to 4.19 Å", "Sr2": "4 Si (2 at 3.30, 1 at 3.45 and 1 at 3.55 Å), 7 Ga (2 at 3.40, 1 at 3.41 and 4 at 3.43 Å) and 6 Sr (2 at 4.18, 2 at 4.19 and 2 at 4.26 Å)", "Ga1": "1 Ga at 2.42 Å, 2 Si at 2.47 Å and 6 Sr (1 at 3.25, 1 at 3.41 and 4 at 3.43 Å)", "Ga2": "1 Si at 2.52 Å, 1 Ga at 3.16 Å and 7 Sr at 3.25 to 3.44 Å", "Si": "3 Ga (2 at 2.47 and 1 at 2.52 Å) and 6 Sr at 3.27 to 3.55 Å"}, "lowest_mixture_of_other_formulas": [{"formula": "Sr3Ga2Si2", "space_group": "Immm", "share_of_atoms": 0.7, "formation_energy_eV_per_atom": -0.585, "structure_is_by_analogy": true}, {"formula": "SrGa2", "space_group": "P6/mmm", "share_of_atoms": 0.3, "formation_energy_eV_per_atom": -0.602, "structure_is_from": "the Materials Project"}], "energy_above_that_mixture_meV_per_atom": 58}, "notes_on_the_results": {"notes": ["No moments survive from a start with parallel spins."]}, "run_times": {"relaxation_and_ground_state": ["The learned potential PET-MAD, first guess at the structure, which DFT may not use (10 atoms): 11 s on 4 vCPUs (AMD EPYC).", "r²SCAN single point, 2 runs (10 atoms): 11 s (135 k-points, light settings) and 17 s (36 k-points, spin-polarised) on 4 vCPUs (AMD EPYC).", "r²SCAN single point, 2 runs (10 atoms): 10 s (135 k-points, spin-polarised, light settings) and 12 s (384 k-points) on 16 vCPUs (AMD EPYC).", "r²SCAN relaxation (10 atoms, 162 k-points, 6 steps): 14 s on 16 vCPUs (AMD EPYC).", "r²SCAN single point with band energies (10 atoms, 180 k-points, bands at 253 k-points): 12 s on 16 vCPUs (AMD EPYC).", "Together these used 15 vCPU-minutes."]}}